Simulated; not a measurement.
{"series": "Quadrupole couplings: oxygen vacancies in amorphous In–Ga–Zn oxide (In:Ga:Zn = 1:4:1)", "what_changes": "the site", "about": "These values are gathered from the members' own records, and the series may have further members that aren't given here. A pair of members is compared in the methods that have both. The methods disagree on it if two put it in opposite orders, each by more than any stated margin, and it's otherwise too close to tell if one is within that margin. Signs are counted likewise. A percentage is null where the mean size is within the margin. Agreement between methods doesn't show that they're right.", "quantities": [{"quantity": "the size of ⁷¹Ga's C_Q at the most changed metal within 4 Å at charge +2, in MHz", "methods_and_checks": ["Plane-wave PAW DFT in VASP 6.6.1, with the potentials In_d, Ga_d_GW, Zn, O and H, at 450 eV, in a periodic amorphous cell of about 72 metal atoms, made self-consistent at the one k-point (¼, ¼, ¼). Each run begins with a rough one in PBEsol, which in a charged cell gives a BRMIX warning, as it starts from neutral atoms. Every run is a single point at a structure that r²SCAN relaxed in our DFT code, in a cell that a learned potential had quenched. A defect's structure is a minimum from a search about one site. It needn't be the lowest there, nor its charge the stable one. The cell has one defect for about 100 O, and a uniform background cancels any charge. Its O are matched to the perfect film's by the least movement, which also names any vacant site, and a distance from the defect is from the nearest of that site and its H. r²SCAN and LAK are meta-GGAs, and HSE06 is a screened hybrid. A quadrupole coupling, as NMR sees it, is C_Q = eQV_zz/h, where V_zz is the largest principal value in size of the electric field gradient at the nucleus, with the atoms at rest and no spin. η is that tensor's asymmetry, from 0 to 1, and near 1 the sign of C_Q means little. Phys. 116, 1328, 2018), the last good to 8%. The cores are frozen, so their polarisation is left out. The atoms described are any H, any hydroxyl's O, the nearest metal to any H on metal and, where electrons are trapped, the nearby metal or pair of metals whose spheres gain most s electrons in r²SCAN. Beside an H, those must also match the metals that hold the electrons in our DFT code. If that leaves no O or no metal, the most changed one is added, which is that within 4 Å whose 1s level the defect moves most, up or down. In, Ga and Zn count as bonded to O within 2.65, 2.35 and 2.5 Å, and to H within 2.45, 2.2 and 2.25, and H to O within 1.3. Against PySCF's r²SCAN with all electrons in 11 small molecules, the gradients at In, Ga and Zn were on average 10 to 12% too small with the usual potentials, and 2 to 4% with semicore ones, which free the next s and p shells. With either they were about 4% too small at O, and 3% too large at H. In four cells of amorphous InGaZnO₄, semicore potentials raised In's by 10%, Ga's by 9% and Zn's by 4%. No value here is corrected for that. In five defects' cells with the usual potentials, a cutoff of 600 eV or four k-points moved an element's in r²SCAN by under 1% on average. No larger cell was tried, and no second code has repeated a film. Against seven measured couplings of Zn, Ga and O in crystalline oxides and hydroxides, r²SCAN's median miss was 20%, which misses our bar of 15%, LAK's 20% and HSE06's 18%. r²SCAN's were 20 to 26% too small at three Ga, 43% at the one Zn, and up to 17% too large at three O. With semicore potentials, which we tried afterwards, its median miss was 18%. We found none at In or H, or in a film."], "members": [{"member": "cell 1, site 108, Ga 30 (4 O)", "r²SCAN": 22.3, "LAK": 22.3, "HSE06": 22.9}, {"member": "cell 1, site 158, Ga 55 (4 O)", "r²SCAN": 52.0, "LAK": 51.9, "HSE06": 53.6}, {"member": "cell 1, site 78, Ga 30 (4 O)", "note": "Its form leaves a lasting rearrangement of the film.", "r²SCAN": 8.9, "LAK": 9.0, "HSE06": 9.3}, {"member": "cell 1, site 95, Ga 50 (4 O)", "note": "Its form leaves a lasting rearrangement of the film.", "r²SCAN": 28.8, "LAK": 28.7, "HSE06": 29.6}, {"r²SCAN": 18.5, "LAK": 18.6, "HSE06": 19.1}, {"member": "cell 2, site 131, Ga 50 (5 O)", "note": "Its form leaves a lasting rearrangement of the film.", "r²SCAN": 14.6, "LAK": 14.6, "HSE06": 15.1}, {"member": "cell 3, site 129, Ga 39 (4 O)", "note": "Its form leaves a lasting rearrangement of the film.", "r²SCAN": 25.3, "LAK": 25.4, "HSE06": 26.2}, {"member": "cell 3, site 72, Ga 54 (4 O)", "note": "Its form leaves a lasting rearrangement of the film.", "r²SCAN": 27.5, "HSE06": 28.4}, {"note": "Its form leaves a lasting rearrangement of the film."}, {"member": "cell 5, site 144, from a later search, Ga 17 (3 O)", "r²SCAN": 62.4, "LAK": 62.4, "HSE06": 64.6}, {"member": "cell 5, site 85, Ga 16 (4 O)", "r²SCAN": 12.2, "LAK": 12.2, "HSE06": 12.7}, {"member": "cell 6, site 131, Ga 44 (4 O)", "note": "Its form leaves a lasting rearrangement of the film.", "r²SCAN": 35.2, "LAK": 35.4, "HSE06": 36.7}, {"member": "cell 6, site 136, Ga 57 (4 O)", "note": "Its form leaves a lasting rearrangement of the film.", "r²SCAN": 10.9, "LAK": 11.0, "HSE06": 11.6}, {"member": "cell 6, site 145, Ga 21 (5 O)", "note": "Its form leaves a lasting rearrangement of the film.", "HSE06": 16.4}, {"member": "cell 7, site 128, Ga 34 (4 O)", "r²SCAN": 5.3, "LAK": 5.3, "HSE06": 5.7}, {"member": "cell 7, site 161, Ga 50 (4 O)", "note": "Its form leaves a lasting rearrangement of the film.", "r²SCAN": 16.4, "LAK": 16.3, "HSE06": 17.0}, {"member": "cell 7, site 89, Ga 55 (4 O)", "r²SCAN": 41.9, "LAK": 41.9, "HSE06": 43.3}, {"member": "cell 8, site 82, Ga 59 (4 O)", "note": "Its form lies over another that a wider search found at its site.", "r²SCAN": 23.6, "LAK": 23.6, "HSE06": 24.6}, {"member": "cell 8, site 82, from a later search, Ga 40 (4 O)", "note": "Its form leaves a lasting rearrangement of the film.", "r²SCAN": 28.1, "LAK": 28.1, "HSE06": 29.2}]}, {"quantity": "the size of ⁷¹Ga's C_Q at a metal with a share of the trapped electrons at charge 0, in MHz", "methods_and_checks": ["Plane-wave PAW DFT in VASP 6.6.1, with the potentials In_d, Ga_d_GW, Zn, O and H, at 450 eV, in a periodic amorphous cell of about 72 metal atoms, made self-consistent at the one k-point (¼, ¼, ¼). Each run begins with a rough one in PBEsol, which in a charged cell gives a BRMIX warning, as it starts from neutral atoms. Every run is a single point at a structure that r²SCAN relaxed in our DFT code, in a cell that a learned potential had quenched. A defect's structure is a minimum from a search about one site. It needn't be the lowest there, nor its charge the stable one. The cell has one defect for about 100 O, and a uniform background cancels any charge. Its O are matched to the perfect film's by the least movement, which also names any vacant site, and a distance from the defect is from the nearest of that site and its H. r²SCAN and LAK are meta-GGAs, and HSE06 is a screened hybrid. A quadrupole coupling, as NMR sees it, is C_Q = eQV_zz/h, where V_zz is the largest principal value in size of the electric field gradient at the nucleus, with the atoms at rest and no spin. η is that tensor's asymmetry, from 0 to 1, and near 1 the sign of C_Q means little. Phys. 116, 1328, 2018), the last good to 8%. The cores are frozen, so their polarisation is left out. The atoms described are any H, any hydroxyl's O, the nearest metal to any H on metal and, where electrons are trapped, the nearby metal or pair of metals whose spheres gain most s electrons in r²SCAN. Beside an H, those must also match the metals that hold the electrons in our DFT code. If that leaves no O or no metal, the most changed one is added, which is that within 4 Å whose 1s level the defect moves most, up or down. In, Ga and Zn count as bonded to O within 2.65, 2.35 and 2.5 Å, and to H within 2.45, 2.2 and 2.25, and H to O within 1.3. Against PySCF's r²SCAN with all electrons in 11 small molecules, the gradients at In, Ga and Zn were on average 10 to 12% too small with the usual potentials, and 2 to 4% with semicore ones, which free the next s and p shells. With either they were about 4% too small at O, and 3% too large at H. In four cells of amorphous InGaZnO₄, semicore potentials raised In's by 10%, Ga's by 9% and Zn's by 4%. No value here is corrected for that. In five defects' cells with the usual potentials, a cutoff of 600 eV or four k-points moved an element's in r²SCAN by under 1% on average. No larger cell was tried, and no second code has repeated a film. Against seven measured couplings of Zn, Ga and O in crystalline oxides and hydroxides, r²SCAN's median miss was 20%, which misses our bar of 15%, LAK's 20% and HSE06's 18%. r²SCAN's were 20 to 26% too small at three Ga, 43% at the one Zn, and up to 17% too large at three O. With semicore potentials, which we tried afterwards, its median miss was 18%. We found none at In or H, or in a film."], "members": [{"member": "cell 1, site 108, Ga 34 (3 O)", "r²SCAN": 15.4, "LAK": 15.3, "HSE06": 16.1}, {"member": "cell 1, site 158, Ga 25 (3 O)", "r²SCAN": 27.3, "LAK": 28.1, "HSE06": 27.9}, {"member": "cell 1, site 158, Ga 55 (4 O)", "r²SCAN": 8.8, "LAK": 9.6, "HSE06": 9.4}, {"member": "cell 1, site 78, Ga 39 (3 O)", "note": "Its form leaves a lasting rearrangement of the film.", "r²SCAN": 11.8, "LAK": 13.0, "HSE06": 12.1}, {"member": "cell 1, site 95, Ga 44 (3 O)", "r²SCAN": 25.6, "LAK": 26.5, "HSE06": 26.6}, {"member": "cell 1, site 95, Ga 50 (4 O)", "r²SCAN": 11.6, "LAK": 12.4, "HSE06": 12.4}, {"r²SCAN": 9.9, "LAK": 10.8, "HSE06": 10.4}, {"r²SCAN": 22.2, "LAK": 23.8, "HSE06": 23.1}, {"member": "cell 2, site 131, Ga 29 (3 O)", "r²SCAN": 16.7, "LAK": 18.4, "HSE06": 17.3}, {"member": "cell 2, site 164, Ga 13 (3 O)", "r²SCAN": 32.0, "LAK": 32.8, "HSE06": 33.2}, {"member": "cell 2, site 164, Ga 52 (3 O)", "r²SCAN": 15.8, "LAK": 15.7, "HSE06": 16.2}, {"member": "cell 2, site 75, Ga 27 (3 O)", "LAK": 28.3, "HSE06": 28.8}, {"member": "cell 2, site 75, Ga 46 (3 O)", "r²SCAN": 19.1, "LAK": 19.7, "HSE06": 19.9}, {"LAK": 15.8, "HSE06": 15.4}, {"r²SCAN": 20.5, "LAK": 21.6, "HSE06": 21.6}, {"member": "cell 3, site 129, Ga 36 (3 O)", "r²SCAN": 28.3, "LAK": 29.9, "HSE06": 29.4}, {"member": "cell 3, site 72, Ga 13 (3 O)", "LAK": 15.2, "HSE06": 15.3}, {"member": "cell 3, site 72, Ga 47 (4 O)", "r²SCAN": 18.4, "LAK": 19.9, "HSE06": 19.6}, {"member": "cell 4, site 108, Ga 21 (3 O)", "r²SCAN": 24.1, "LAK": 25.7, "HSE06": 25.0}, {"member": "cell 4, site 108, Ga 34 (3 O)", "r²SCAN": 35.5, "LAK": 36.0, "HSE06": 36.1}, {"r²SCAN": 26.2, "LAK": 27.3, "HSE06": 27.3}, {"r²SCAN": 26.7, "LAK": 27.5, "HSE06": 27.6}, {"member": "cell 4, site 159, Ga 43 (3 O)", "r²SCAN": 19.9, "LAK": 21.6, "HSE06": 20.6}, {"r²SCAN": 19.1, "LAK": 19.9, "HSE06": 19.8}, {"r²SCAN": 23.9, "LAK": 24.8, "HSE06": 24.7}, {"member": "cell 5, site 136, Ga 27 (3 O)", "note": "Its form leaves a lasting rearrangement of the film.", "r²SCAN": 28.1, "LAK": 29.3, "HSE06": 29.3}, {"member": "cell 5, site 144, Ga 21 (3 O)", "note": "Its form leaves a lasting rearrangement of the film.", "r²SCAN": 19.8, "LAK": 20.6, "HSE06": 20.3}, {"member": "cell 5, site 85, Ga 18 (4 O)", "r²SCAN": 6.1, "LAK": 6.9, "HSE06": 6.3}, {"member": "cell 6, site 131, Ga 44 (3 O)", "note": "Its form leaves a lasting rearrangement of the film.", "r²SCAN": 21.8, "LAK": 22.8, "HSE06": 23.0}, {"member": "cell 6, site 136, Ga 57 (3 O)", "r²SCAN": 16.1, "LAK": 17.1, "HSE06": 17.1}, {"member": "cell 6, site 145, Ga 35 (3 O)", "note": "Its form leaves a lasting rearrangement of the film.", "r²SCAN": 26.8, "LAK": 28.2}, {"member": "cell 6, site 145, Ga 42 (3 O)", "note": "Its form leaves a lasting rearrangement of the film.", "r²SCAN": 26.9, "LAK": 28.3, "HSE06": 28.3}, {"member": "cell 7, site 128, Ga 24 (3 O)", "r²SCAN": 28.3, "LAK": 29.3, "HSE06": 29.3}, {"member": "cell 7, site 128, Ga 40 (3 O)", "r²SCAN": 22.1, "LAK": 23.2, "HSE06": 23.1}, {"r²SCAN": 19.2, "LAK": 19.8, "HSE06": 19.9}, {"r²SCAN": 20.4, "LAK": 21.6, "HSE06": 21.4}, {"member": "cell 7, site 89, Ga 25 (4 O)", "r²SCAN": 11.4, "LAK": 13.0, "HSE06": 12.3}, {"member": "cell 7, site 89, Ga 30 (4 O)", "r²SCAN": 18.9, "LAK": 20.5, "HSE06": 20.0}, {"member": "cell 8, site 169, Ga 58 (3 O)", "r²SCAN": 26.4, "LAK": 27.8, "HSE06": 27.5}, {"member": "cell 8, site 73, Ga 43 (3 O)", "r²SCAN": 17.1, "LAK": 18.6}, {"member": "cell 8, site 82, Ga 33 (3 O)", "r²SCAN": 26.4, "LAK": 27.6, "HSE06": 28.0}, {"member": "cell 8, site 82, Ga 59 (3 O)", "r²SCAN": 23.4, "LAK": 24.2, "HSE06": 24.1}, {"member": "cell 8, site 91, Ga 19 (3 O)", "r²SCAN": 28.2, "LAK": 28.8, "HSE06": 28.8}]}, {"quantity": "the size of ¹⁷O's C_Q at the most changed O within 4 Å at charge +2, in MHz", "methods_and_checks": ["Plane-wave PAW DFT in VASP 6.6.1, with the potentials In_d, Ga_d_GW, Zn, O and H, at 450 eV, in a periodic amorphous cell of about 72 metal atoms, made self-consistent at the one k-point (¼, ¼, ¼). Each run begins with a rough one in PBEsol, which in a charged cell gives a BRMIX warning, as it starts from neutral atoms. Every run is a single point at a structure that r²SCAN relaxed in our DFT code, in a cell that a learned potential had quenched. A defect's structure is a minimum from a search about one site. It needn't be the lowest there, nor its charge the stable one. The cell has one defect for about 100 O, and a uniform background cancels any charge. Its O are matched to the perfect film's by the least movement, which also names any vacant site, and a distance from the defect is from the nearest of that site and its H. r²SCAN and LAK are meta-GGAs, and HSE06 is a screened hybrid. A quadrupole coupling, as NMR sees it, is C_Q = eQV_zz/h, where V_zz is the largest principal value in size of the electric field gradient at the nucleus, with the atoms at rest and no spin. η is that tensor's asymmetry, from 0 to 1, and near 1 the sign of C_Q means little. Phys. 116, 1328, 2018), the last good to 8%. The cores are frozen, so their polarisation is left out. The atoms described are any H, any hydroxyl's O, the nearest metal to any H on metal and, where electrons are trapped, the nearby metal or pair of metals whose spheres gain most s electrons in r²SCAN. Beside an H, those must also match the metals that hold the electrons in our DFT code. If that leaves no O or no metal, the most changed one is added, which is that within 4 Å whose 1s level the defect moves most, up or down. In, Ga and Zn count as bonded to O within 2.65, 2.35 and 2.5 Å, and to H within 2.45, 2.2 and 2.25, and H to O within 1.3. Against PySCF's r²SCAN with all electrons in 11 small molecules, the gradients at In, Ga and Zn were on average 10 to 12% too small with the usual potentials, and 2 to 4% with semicore ones, which free the next s and p shells. With either they were about 4% too small at O, and 3% too large at H. In four cells of amorphous InGaZnO₄, semicore potentials raised In's by 10%, Ga's by 9% and Zn's by 4%. No value here is corrected for that. In five defects' cells with the usual potentials, a cutoff of 600 eV or four k-points moved an element's in r²SCAN by under 1% on average. No larger cell was tried, and no second code has repeated a film. Against seven measured couplings of Zn, Ga and O in crystalline oxides and hydroxides, r²SCAN's median miss was 20%, which misses our bar of 15%, LAK's 20% and HSE06's 18%. r²SCAN's were 20 to 26% too small at three Ga, 43% at the one Zn, and up to 17% too large at three O. With semicore potentials, which we tried afterwards, its median miss was 18%. We found none at In or H, or in a film."], "members": [{"member": "cell 1, site 108, O 141 (InGaZn)", "r²SCAN": 5.21, "LAK": 4.82, "HSE06": 5.4}, {"member": "cell 1, site 158, O 162 (Ga3)", "r²SCAN": 4.49, "LAK": 4.3, "HSE06": 4.59}, {"member": "cell 1, site 78, O 143 (Ga3)", "note": "Its form leaves a lasting rearrangement of the film.", "r²SCAN": 3.45, "LAK": 3.19, "HSE06": 3.63}, {"member": "cell 1, site 95, O 152 (Ga3)", "note": "Its form leaves a lasting rearrangement of the film.", "r²SCAN": 6.68, "LAK": 6.32, "HSE06": 6.84}, {"r²SCAN": 5.71, "LAK": 5.4, "HSE06": 5.88}, {"member": "cell 2, site 131, O 85 (InGa2)", "note": "Its form leaves a lasting rearrangement of the film.", "r²SCAN": 4.55, "LAK": 4.21, "HSE06": 4.82}, {"member": "cell 2, site 164, O 135 (InGa3)", "r²SCAN": 3.52, "LAK": 3.36, "HSE06": 3.63}, {"member": "cell 2, site 75, O 146 (In2Ga2)", "r²SCAN": 3.56, "LAK": 3.38, "HSE06": 3.69}, {"member": "cell 3, site 129, O 117 (In2Ga2)", "note": "Its form leaves a lasting rearrangement of the film.", "r²SCAN": 2.7, "LAK": 2.69, "HSE06": 2.66}, {"member": "cell 3, site 134, O 102 (InGaZn)", "note": "Its form leaves a lasting rearrangement of the film.", "r²SCAN": 5.89, "LAK": 5.44, "HSE06": 6.13}, {"member": "cell 3, site 72, O 132 (In2GaZn)", "note": "Its form leaves a lasting rearrangement of the film.", "r²SCAN": 2.57, "LAK": 2.32, "HSE06": 2.75}, {"member": "cell 4, site 108, O 97 (Ga3)", "note": "Its form leaves a lasting rearrangement of the film.", "r²SCAN": 6.08, "LAK": 5.74, "HSE06": 6.26}, {"note": "Its form leaves a lasting rearrangement of the film."}, {"note": "Its form leaves a lasting rearrangement of the film.", "r²SCAN": 6.3, "LAK": 5.94, "HSE06": 6.47}, {"member": "cell 4, site 159, O 119 (In3)", "note": "Its form leaves a lasting rearrangement of the film.", "r²SCAN": 4.84, "LAK": 4.52, "HSE06": 5.1}, {"member": "cell 5, site 136, O 102 (GaZn2)", "r²SCAN": 5.14, "LAK": 4.88, "HSE06": 5.31}, {"member": "cell 5, site 144, O 155 (InGa2)", "note": "Its form leaves a lasting rearrangement of the film. Its form lies over another that a wider search found at its site.", "r²SCAN": 5.26, "LAK": 5.06, "HSE06": 5.37}, {"r²SCAN": 6.64, "LAK": 6.41, "HSE06": 6.74}, {"member": "cell 5, site 85, O 113 (Ga3)", "r²SCAN": 5.53, "LAK": 5.27, "HSE06": 5.65}, {"note": "Its form leaves a lasting rearrangement of the film. Its form lies over another that a wider search found at its site."}, {"member": "cell 6, site 131, O 143 (GaZn2)", "note": "Its form leaves a lasting rearrangement of the film.", "r²SCAN": 4.79, "HSE06": 4.98}, {"member": "cell 6, site 136, O 86 (InGaZn)", "note": "Its form leaves a lasting rearrangement of the film.", "r²SCAN": 5.43, "LAK": 4.98, "HSE06": 5.66}, {"member": "cell 6, site 145, O 117 (Ga3)", "note": "Its form leaves a lasting rearrangement of the film.", "r²SCAN": 7.49, "LAK": 7.1, "HSE06": 7.67}, {"member": "cell 7, site 128, O 84 (InGa2)", "r²SCAN": 6.1, "LAK": 5.63, "HSE06": 6.37}, {"member": "cell 7, site 161, O 138 (Ga3)", "note": "Its form leaves a lasting rearrangement of the film.", "r²SCAN": 5.7, "LAK": 5.28, "HSE06": 5.91}, {"r²SCAN": 4.99, "HSE06": 5.16}, {"member": "cell 7, site 89, O 108 (GaZn2)", "r²SCAN": 2.97, "LAK": 2.96, "HSE06": 3.05}, {"member": "cell 8, site 169, O 127 (Ga3)", "note": "Its form leaves a lasting rearrangement of the film.", "r²SCAN": 3.5, "LAK": 3.32, "HSE06": 3.62}, {"member": "cell 8, site 73, O 131 (Ga3)", "r²SCAN": 6.2, "LAK": 5.84, "HSE06": 6.38}, {"member": "cell 8, site 82, O 87 (Ga3)", "note": "Its form lies over another that a wider search found at its site.", "r²SCAN": 5.55, "HSE06": 5.79}, {"member": "cell 8, site 82, from a later search, O 166 (Ga3Zn)", "note": "Its form leaves a lasting rearrangement of the film.", "r²SCAN": 3.44, "LAK": 3.33, "HSE06": 3.51}, {"member": "cell 8, site 91, O 157 (Ga3Zn)", "r²SCAN": 3.37, "LAK": 3.19, "HSE06": 3.52}]}, {"quantity": "the size of ¹⁷O's C_Q at the most changed O within 4 Å at charge 0, in MHz", "methods_and_checks": ["Plane-wave PAW DFT in VASP 6.6.1, with the potentials In_d, Ga_d_GW, Zn, O and H, at 450 eV, in a periodic amorphous cell of about 72 metal atoms, made self-consistent at the one k-point (¼, ¼, ¼). Each run begins with a rough one in PBEsol, which in a charged cell gives a BRMIX warning, as it starts from neutral atoms. Every run is a single point at a structure that r²SCAN relaxed in our DFT code, in a cell that a learned potential had quenched. A defect's structure is a minimum from a search about one site. It needn't be the lowest there, nor its charge the stable one. The cell has one defect for about 100 O, and a uniform background cancels any charge. Its O are matched to the perfect film's by the least movement, which also names any vacant site, and a distance from the defect is from the nearest of that site and its H. r²SCAN and LAK are meta-GGAs, and HSE06 is a screened hybrid. A quadrupole coupling, as NMR sees it, is C_Q = eQV_zz/h, where V_zz is the largest principal value in size of the electric field gradient at the nucleus, with the atoms at rest and no spin. η is that tensor's asymmetry, from 0 to 1, and near 1 the sign of C_Q means little. Phys. 116, 1328, 2018), the last good to 8%. The cores are frozen, so their polarisation is left out. The atoms described are any H, any hydroxyl's O, the nearest metal to any H on metal and, where electrons are trapped, the nearby metal or pair of metals whose spheres gain most s electrons in r²SCAN. Beside an H, those must also match the metals that hold the electrons in our DFT code. If that leaves no O or no metal, the most changed one is added, which is that within 4 Å whose 1s level the defect moves most, up or down. In, Ga and Zn count as bonded to O within 2.65, 2.35 and 2.5 Å, and to H within 2.45, 2.2 and 2.25, and H to O within 1.3. Against PySCF's r²SCAN with all electrons in 11 small molecules, the gradients at In, Ga and Zn were on average 10 to 12% too small with the usual potentials, and 2 to 4% with semicore ones, which free the next s and p shells. With either they were about 4% too small at O, and 3% too large at H. In four cells of amorphous InGaZnO₄, semicore potentials raised In's by 10%, Ga's by 9% and Zn's by 4%. No value here is corrected for that. In five defects' cells with the usual potentials, a cutoff of 600 eV or four k-points moved an element's in r²SCAN by under 1% on average. No larger cell was tried, and no second code has repeated a film. Against seven measured couplings of Zn, Ga and O in crystalline oxides and hydroxides, r²SCAN's median miss was 20%, which misses our bar of 15%, LAK's 20% and HSE06's 18%. r²SCAN's were 20 to 26% too small at three Ga, 43% at the one Zn, and up to 17% too large at three O. With semicore potentials, which we tried afterwards, its median miss was 18%. We found none at In or H, or in a film."], "members": [{"member": "cell 1, site 108, O 171 (Ga2)", "r²SCAN": 5.39, "HSE06": 5.58}, {"member": "cell 1, site 158, O 141 (Ga3)", "r²SCAN": 5.35, "LAK": 5.01, "HSE06": 5.58}, {"member": "cell 1, site 78, O 130 (In2GaZn)", "note": "Its form leaves a lasting rearrangement of the film.", "r²SCAN": 3.27, "LAK": 3.2, "HSE06": 3.35}, {"member": "cell 1, site 95, O 111 (InGaZn)", "r²SCAN": 5.2, "LAK": 4.83, "HSE06": 5.39}, {"r²SCAN": 2.61, "LAK": 2.5, "HSE06": 2.77}, {"member": "cell 2, site 131, O 171 (InGa2Zn)", "r²SCAN": 4.68, "LAK": 4.5, "HSE06": 4.79}, {"member": "cell 2, site 164, O 79 (InGa2)", "r²SCAN": 7.12, "LAK": 6.75, "HSE06": 7.29}, {"member": "cell 2, site 75, O 148 (Ga3)", "r²SCAN": 5.48, "LAK": 5.12, "HSE06": 5.68}, {"r²SCAN": 5.53, "LAK": 5.28, "HSE06": 5.71}, {"member": "cell 3, site 129, O 156 (InGa2)", "r²SCAN": 5.45, "HSE06": 5.63}, {"member": "cell 3, site 134, O 77 (Ga3)", "note": "Its form is shallow in r²SCAN, and may ionise in a larger cell. Its form leaves a lasting rearrangement of the film.", "r²SCAN": 3.84, "LAK": 3.71, "HSE06": 3.93}, {"member": "cell 3, site 72, O 154 (InGa2)", "r²SCAN": 5.51, "LAK": 5.17, "HSE06": 5.71}, {"member": "cell 4, site 108, O 80 (Ga3)", "r²SCAN": 5.59, "HSE06": 5.78}, {"r²SCAN": 3.7, "LAK": 3.59, "HSE06": 3.8}, {"r²SCAN": 2.26, "LAK": 2.12, "HSE06": 2.38}, {"member": "cell 4, site 159, O 136 (InGa2)", "r²SCAN": 2.92, "LAK": 2.74, "HSE06": 3.09}, {"r²SCAN": 5.26, "LAK": 4.88, "HSE06": 5.48}, {"member": "cell 5, site 136, O 111 (InGa2)", "note": "Its form leaves a lasting rearrangement of the film.", "r²SCAN": 4.71, "HSE06": 4.95}, {"member": "cell 5, site 144, O 161 (InGa2)", "note": "Its form leaves a lasting rearrangement of the film.", "r²SCAN": 4.33, "LAK": 4.14, "HSE06": 4.47}, {"r²SCAN": 4.99, "LAK": 4.67, "HSE06": 5.16}, {"member": "cell 6, site 131, O 119 (Ga2Zn)", "note": "Its form leaves a lasting rearrangement of the film.", "r²SCAN": 5.96, "LAK": 5.71, "HSE06": 6.12}, {"member": "cell 6, site 136, O 104 (InGaZn2)", "r²SCAN": 2.48, "LAK": 2.38, "HSE06": 2.57}, {"member": "cell 6, site 145, O 137 (InGa2)", "note": "Its form leaves a lasting rearrangement of the film.", "r²SCAN": 6.42, "LAK": 6.02, "HSE06": 6.63}, {"member": "cell 7, site 128, O 82 (Ga3)", "r²SCAN": 5.09, "LAK": 4.85, "HSE06": 5.24}, {"member": "cell 7, site 161, O 102 (Ga3Zn)", "r²SCAN": 0.92, "LAK": 0.85, "HSE06": 0.96}, {"r²SCAN": 4.87, "LAK": 4.57, "HSE06": 5.02}, {"member": "cell 7, site 89, O 86 (Ga3Zn)", "r²SCAN": 2.02, "LAK": 1.92, "HSE06": 2.05}, {"member": "cell 8, site 169, O 171 (In2Ga)", "r²SCAN": 3.68, "LAK": 3.47, "HSE06": 3.85}, {"member": "cell 8, site 73, O 79 (In2Ga2)", "r²SCAN": 3.39, "LAK": 3.21, "HSE06": 3.51}, {"member": "cell 8, site 82, O 135 (Ga2)", "r²SCAN": 6.57, "LAK": 6.25, "HSE06": 6.75}, {"member": "cell 8, site 91, O 159 (Ga3)", "r²SCAN": 4.43, "LAK": 4.27, "HSE06": 4.54}]}, {"quantity": "the size of ¹¹⁵In's C_Q at a metal with a share of the trapped electrons at charge 0, in MHz", "methods_and_checks": ["Plane-wave PAW DFT in VASP 6.6.1, with the potentials In_d, Ga_d_GW, Zn, O and H, at 450 eV, in a periodic amorphous cell of about 72 metal atoms, made self-consistent at the one k-point (¼, ¼, ¼). Each run begins with a rough one in PBEsol, which in a charged cell gives a BRMIX warning, as it starts from neutral atoms. Every run is a single point at a structure that r²SCAN relaxed in our DFT code, in a cell that a learned potential had quenched. A defect's structure is a minimum from a search about one site. It needn't be the lowest there, nor its charge the stable one. The cell has one defect for about 100 O, and a uniform background cancels any charge. Its O are matched to the perfect film's by the least movement, which also names any vacant site, and a distance from the defect is from the nearest of that site and its H. r²SCAN and LAK are meta-GGAs, and HSE06 is a screened hybrid. A quadrupole coupling, as NMR sees it, is C_Q = eQV_zz/h, where V_zz is the largest principal value in size of the electric field gradient at the nucleus, with the atoms at rest and no spin. η is that tensor's asymmetry, from 0 to 1, and near 1 the sign of C_Q means little. Phys. 116, 1328, 2018), the last good to 8%. The cores are frozen, so their polarisation is left out. The atoms described are any H, any hydroxyl's O, the nearest metal to any H on metal and, where electrons are trapped, the nearby metal or pair of metals whose spheres gain most s electrons in r²SCAN. Beside an H, those must also match the metals that hold the electrons in our DFT code. If that leaves no O or no metal, the most changed one is added, which is that within 4 Å whose 1s level the defect moves most, up or down. In, Ga and Zn count as bonded to O within 2.65, 2.35 and 2.5 Å, and to H within 2.45, 2.2 and 2.25, and H to O within 1.3. Against PySCF's r²SCAN with all electrons in 11 small molecules, the gradients at In, Ga and Zn were on average 10 to 12% too small with the usual potentials, and 2 to 4% with semicore ones, which free the next s and p shells. With either they were about 4% too small at O, and 3% too large at H. In four cells of amorphous InGaZnO₄, semicore potentials raised In's by 10%, Ga's by 9% and Zn's by 4%. No value here is corrected for that. In five defects' cells with the usual potentials, a cutoff of 600 eV or four k-points moved an element's in r²SCAN by under 1% on average. No larger cell was tried, and no second code has repeated a film. Against seven measured couplings of Zn, Ga and O in crystalline oxides and hydroxides, r²SCAN's median miss was 20%, which misses our bar of 15%, LAK's 20% and HSE06's 18%. r²SCAN's were 20 to 26% too small at three Ga, 43% at the one Zn, and up to 17% too large at three O. With semicore potentials, which we tried afterwards, its median miss was 18%. We found none at In or H, or in a film."], "members": [{"member": "cell 1, site 78, In 11 (4 O)", "note": "Its form leaves a lasting rearrangement of the film.", "r²SCAN": 483.0, "LAK": 489.0, "HSE06": 511.0}, {"member": "cell 2, site 131, In 0 (4 O)", "r²SCAN": 369.0, "LAK": 377.0, "HSE06": 392.0}, {"member": "cell 3, site 134, In 3 (4 O)", "note": "Its form is shallow in r²SCAN, and may ionise in a larger cell. Its form leaves a lasting rearrangement of the film.", "r²SCAN": 199.0, "LAK": 198.0, "HSE06": 208.0}, {"member": "cell 4, site 159, In 1 (4 O)", "r²SCAN": 169.0, "LAK": 166.0, "HSE06": 176.0}, {"member": "cell 5, site 136, In 11 (4 O)", "note": "Its form leaves a lasting rearrangement of the film.", "r²SCAN": 295.0, "LAK": 305.0, "HSE06": 316.0}, {"member": "cell 5, site 85, In 2 (4 O)", "r²SCAN": 93.0, "LAK": 102.0, "HSE06": 103.0}, {"member": "cell 6, site 136, In 3 (4 O)", "r²SCAN": 372.0, "LAK": 381.0, "HSE06": 398.0}, {"member": "cell 7, site 161, In 10 (4 O)", "r²SCAN": 159.0, "LAK": 154.0, "HSE06": 160.0}, {"member": "cell 8, site 73, In 8 (5 O)", "r²SCAN": 158.0, "LAK": 163.0, "HSE06": 168.0}, {"member": "cell 8, site 91, In 0 (3 O)", "r²SCAN": 337.0, "LAK": 343.0, "HSE06": 360.0}], "agreement": {"margin": 2.0, "all methods": {"on_each_member's_sign": {"agree": 10, "disagree": 0}, "on_each_pair's_order": {"agree": 44, "disagree": 0, "too_close_to_tell": 1}}, "LAK against r²SCAN": {"on_each_member's_sign": {"agree": 10, "disagree": 0}, "on_each_pair's_order": {"agree": 44, "disagree": 0, "too_close_to_tell": 1}, "mean_difference": 4.4, "mean_absolute_difference_as_percent_of_the_mean_size": 2.4, "mean_absolute_difference_in_changes_between_members_as_percent_of_their_mean_size": 4.2}, "HSE06 against r²SCAN": {"on_each_member's_sign": {"agree": 10, "disagree": 0}, "on_each_pair's_order": {"agree": 44, "disagree": 0, "too_close_to_tell": 1}, "mean_difference": 15.8, "mean_absolute_difference_as_percent_of_the_mean_size": 6.0, "mean_absolute_difference_in_changes_between_members_as_percent_of_their_mean_size": 7.4}}}, {"quantity": "the size of ¹¹⁵In's C_Q at the most changed metal within 4 Å at charge +2, in MHz", "methods_and_checks": ["Plane-wave PAW DFT in VASP 6.6.1, with the potentials In_d, Ga_d_GW, Zn, O and H, at 450 eV, in a periodic amorphous cell of about 72 metal atoms, made self-consistent at the one k-point (¼, ¼, ¼). Each run begins with a rough one in PBEsol, which in a charged cell gives a BRMIX warning, as it starts from neutral atoms. Every run is a single point at a structure that r²SCAN relaxed in our DFT code, in a cell that a learned potential had quenched. A defect's structure is a minimum from a search about one site. It needn't be the lowest there, nor its charge the stable one. The cell has one defect for about 100 O, and a uniform background cancels any charge. Its O are matched to the perfect film's by the least movement, which also names any vacant site, and a distance from the defect is from the nearest of that site and its H. r²SCAN and LAK are meta-GGAs, and HSE06 is a screened hybrid. A quadrupole coupling, as NMR sees it, is C_Q = eQV_zz/h, where V_zz is the largest principal value in size of the electric field gradient at the nucleus, with the atoms at rest and no spin. η is that tensor's asymmetry, from 0 to 1, and near 1 the sign of C_Q means little. Phys. 116, 1328, 2018), the last good to 8%. The cores are frozen, so their polarisation is left out. The atoms described are any H, any hydroxyl's O, the nearest metal to any H on metal and, where electrons are trapped, the nearby metal or pair of metals whose spheres gain most s electrons in r²SCAN. Beside an H, those must also match the metals that hold the electrons in our DFT code. If that leaves no O or no metal, the most changed one is added, which is that within 4 Å whose 1s level the defect moves most, up or down. In, Ga and Zn count as bonded to O within 2.65, 2.35 and 2.5 Å, and to H within 2.45, 2.2 and 2.25, and H to O within 1.3. Against PySCF's r²SCAN with all electrons in 11 small molecules, the gradients at In, Ga and Zn were on average 10 to 12% too small with the usual potentials, and 2 to 4% with semicore ones, which free the next s and p shells. With either they were about 4% too small at O, and 3% too large at H. In four cells of amorphous InGaZnO₄, semicore potentials raised In's by 10%, Ga's by 9% and Zn's by 4%. No value here is corrected for that. In five defects' cells with the usual potentials, a cutoff of 600 eV or four k-points moved an element's in r²SCAN by under 1% on average. No larger cell was tried, and no second code has repeated a film. Against seven measured couplings of Zn, Ga and O in crystalline oxides and hydroxides, r²SCAN's median miss was 20%, which misses our bar of 15%, LAK's 20% and HSE06's 18%. r²SCAN's were 20 to 26% too small at three Ga, 43% at the one Zn, and up to 17% too large at three O. With semicore potentials, which we tried afterwards, its median miss was 18%. We found none at In or H, or in a film."], "members": [{"member": "cell 2, site 164, In 9 (5 O)", "r²SCAN": 320.0, "LAK": 314.0, "HSE06": 340.0}, {"member": "cell 2, site 75, In 11 (5 O)", "r²SCAN": 307.0, "LAK": 303.0, "HSE06": 328.0}, {"member": "cell 4, site 159, In 1 (5 O)", "note": "Its form leaves a lasting rearrangement of the film.", "r²SCAN": 273.0, "LAK": 269.0, "HSE06": 289.0}, {"member": "cell 5, site 136, In 4 (5 O)", "r²SCAN": 171.0, "LAK": 169.0, "HSE06": 180.0}, {"member": "cell 8, site 91, In 0 (5 O)", "r²SCAN": 348.0, "LAK": 344.0, "HSE06": 369.0}], "agreement": {"margin": 2.0, "all methods": {"on_each_member's_sign": {"agree": 5, "disagree": 0}, "on_each_pair's_order": {"agree": 10, "disagree": 0}}, "LAK against r²SCAN": {"on_each_member's_sign": {"agree": 5, "disagree": 0}, "on_each_pair's_order": {"agree": 10, "disagree": 0}, "mean_difference": -4.0, "mean_absolute_difference_as_percent_of_the_mean_size": 1.4, "mean_absolute_difference_in_changes_between_members_as_percent_of_their_mean_size": 2.0}, "HSE06 against r²SCAN": {"on_each_member's_sign": {"agree": 5, "disagree": 0}, "on_each_pair's_order": {"agree": 10, "disagree": 0}, "mean_difference": 17.4, "mean_absolute_difference_as_percent_of_the_mean_size": 6.1, "mean_absolute_difference_in_changes_between_members_as_percent_of_their_mean_size": 7.2}}}, {"quantity": "the size of ⁶⁷Zn's C_Q at the most changed metal within 4 Å at charge +2, in MHz", "methods_and_checks": ["Plane-wave PAW DFT in VASP 6.6.1, with the potentials In_d, Ga_d_GW, Zn, O and H, at 450 eV, in a periodic amorphous cell of about 72 metal atoms, made self-consistent at the one k-point (¼, ¼, ¼). Each run begins with a rough one in PBEsol, which in a charged cell gives a BRMIX warning, as it starts from neutral atoms. Every run is a single point at a structure that r²SCAN relaxed in our DFT code, in a cell that a learned potential had quenched. A defect's structure is a minimum from a search about one site. It needn't be the lowest there, nor its charge the stable one. The cell has one defect for about 100 O, and a uniform background cancels any charge. Its O are matched to the perfect film's by the least movement, which also names any vacant site, and a distance from the defect is from the nearest of that site and its H. r²SCAN and LAK are meta-GGAs, and HSE06 is a screened hybrid. A quadrupole coupling, as NMR sees it, is C_Q = eQV_zz/h, where V_zz is the largest principal value in size of the electric field gradient at the nucleus, with the atoms at rest and no spin. η is that tensor's asymmetry, from 0 to 1, and near 1 the sign of C_Q means little. Phys. 116, 1328, 2018), the last good to 8%. The cores are frozen, so their polarisation is left out. The atoms described are any H, any hydroxyl's O, the nearest metal to any H on metal and, where electrons are trapped, the nearby metal or pair of metals whose spheres gain most s electrons in r²SCAN. Beside an H, those must also match the metals that hold the electrons in our DFT code. If that leaves no O or no metal, the most changed one is added, which is that within 4 Å whose 1s level the defect moves most, up or down. In, Ga and Zn count as bonded to O within 2.65, 2.35 and 2.5 Å, and to H within 2.45, 2.2 and 2.25, and H to O within 1.3. Against PySCF's r²SCAN with all electrons in 11 small molecules, the gradients at In, Ga and Zn were on average 10 to 12% too small with the usual potentials, and 2 to 4% with semicore ones, which free the next s and p shells. With either they were about 4% too small at O, and 3% too large at H. In four cells of amorphous InGaZnO₄, semicore potentials raised In's by 10%, Ga's by 9% and Zn's by 4%. No value here is corrected for that. In five defects' cells with the usual potentials, a cutoff of 600 eV or four k-points moved an element's in r²SCAN by under 1% on average. No larger cell was tried, and no second code has repeated a film. Against seven measured couplings of Zn, Ga and O in crystalline oxides and hydroxides, r²SCAN's median miss was 20%, which misses our bar of 15%, LAK's 20% and HSE06's 18%. r²SCAN's were 20 to 26% too small at three Ga, 43% at the one Zn, and up to 17% too large at three O. With semicore potentials, which we tried afterwards, its median miss was 18%. We found none at In or H, or in a film."], "members": [{"member": "cell 3, site 134, Zn 63 (4 O)", "note": "Its form leaves a lasting rearrangement of the film.", "r²SCAN": 22.7, "LAK": 23.1, "HSE06": 22.7}, {"member": "cell 4, site 108, Zn 63 (4 O)", "note": "Its form leaves a lasting rearrangement of the film.", "r²SCAN": 29.7, "LAK": 30.2, "HSE06": 30.1}, {"note": "Its form leaves a lasting rearrangement of the film.", "r²SCAN": 37.1, "LAK": 37.8, "HSE06": 37.4}, {"member": "cell 5, site 144, Zn 68 (4 O)", "note": "Its form leaves a lasting rearrangement of the film. Its form lies over another that a wider search found at its site.", "r²SCAN": 50.4, "LAK": 51.4, "HSE06": 50.6}, {"note": "Its form leaves a lasting rearrangement of the film. Its form lies over another that a wider search found at its site."}, {"r²SCAN": 50.5, "LAK": 51.5, "HSE06": 50.3}, {"member": "cell 8, site 169, Zn 71 (5 O)", "note": "Its form leaves a lasting rearrangement of the film.", "r²SCAN": 10.9, "LAK": 11.2, "HSE06": 11.2}, {"member": "cell 8, site 73, Zn 65 (3 O)", "r²SCAN": 46.9, "LAK": 47.7, "HSE06": 48.1}]}, {"quantity": "the size of ⁶⁷Zn's C_Q at a metal with a share of the trapped electrons at charge 0, in MHz", "methods_and_checks": ["Plane-wave PAW DFT in VASP 6.6.1, with the potentials In_d, Ga_d_GW, Zn, O and H, at 450 eV, in a periodic amorphous cell of about 72 metal atoms, made self-consistent at the one k-point (¼, ¼, ¼). Each run begins with a rough one in PBEsol, which in a charged cell gives a BRMIX warning, as it starts from neutral atoms. Every run is a single point at a structure that r²SCAN relaxed in our DFT code, in a cell that a learned potential had quenched. A defect's structure is a minimum from a search about one site. It needn't be the lowest there, nor its charge the stable one. The cell has one defect for about 100 O, and a uniform background cancels any charge. Its O are matched to the perfect film's by the least movement, which also names any vacant site, and a distance from the defect is from the nearest of that site and its H. r²SCAN and LAK are meta-GGAs, and HSE06 is a screened hybrid. A quadrupole coupling, as NMR sees it, is C_Q = eQV_zz/h, where V_zz is the largest principal value in size of the electric field gradient at the nucleus, with the atoms at rest and no spin. η is that tensor's asymmetry, from 0 to 1, and near 1 the sign of C_Q means little. Phys. 116, 1328, 2018), the last good to 8%. The cores are frozen, so their polarisation is left out. The atoms described are any H, any hydroxyl's O, the nearest metal to any H on metal and, where electrons are trapped, the nearby metal or pair of metals whose spheres gain most s electrons in r²SCAN. Beside an H, those must also match the metals that hold the electrons in our DFT code. If that leaves no O or no metal, the most changed one is added, which is that within 4 Å whose 1s level the defect moves most, up or down. In, Ga and Zn count as bonded to O within 2.65, 2.35 and 2.5 Å, and to H within 2.45, 2.2 and 2.25, and H to O within 1.3. Against PySCF's r²SCAN with all electrons in 11 small molecules, the gradients at In, Ga and Zn were on average 10 to 12% too small with the usual potentials, and 2 to 4% with semicore ones, which free the next s and p shells. With either they were about 4% too small at O, and 3% too large at H. In four cells of amorphous InGaZnO₄, semicore potentials raised In's by 10%, Ga's by 9% and Zn's by 4%. No value here is corrected for that. In five defects' cells with the usual potentials, a cutoff of 600 eV or four k-points moved an element's in r²SCAN by under 1% on average. No larger cell was tried, and no second code has repeated a film. Against seven measured couplings of Zn, Ga and O in crystalline oxides and hydroxides, r²SCAN's median miss was 20%, which misses our bar of 15%, LAK's 20% and HSE06's 18%. r²SCAN's were 20 to 26% too small at three Ga, 43% at the one Zn, and up to 17% too large at three O. With semicore potentials, which we tried afterwards, its median miss was 18%. We found none at In or H, or in a film."], "members": [{"r²SCAN": 33.0, "LAK": 33.8, "HSE06": 34.6}, {"LAK": 14.6}, {"member": "cell 5, site 144, Zn 68 (3 O)", "note": "Its form leaves a lasting rearrangement of the film.", "r²SCAN": 43.2, "LAK": 44.1, "HSE06": 44.4}, {"member": "cell 7, site 161, Zn 62 (3 O)", "r²SCAN": 14.6, "LAK": 15.3, "HSE06": 15.1}]}]}